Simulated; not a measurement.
{"formula": "C6H14O9", "space_group": "C2/c", "property": "Bader charges", "method": {"name": "r²SCAN+rVV10, with Bader's analysis of the density", "program": "our DFT code", "known_error": "In our tests on over 100 crystals, our DFT code's and VASP's mean charges of an element differed by 0.01 e in the median, and by about 0.3 e at most, in perchlorates, where our DFT code's match a calculation with all the electrons."}, "notes": ["Sites are numbered by element in the order of the structure's list, and are given only where an element's atoms differ by 0.05 e or more.", "A Bader charge is not an oxidation state: in a salt it's usually smaller, and in an alloy it also counts how the atoms share the space.", "Our own script averages the atoms' charges, and gives any maximum of the density on a bond between two like atoms of a non-metal or metalloid to those atoms.", "The remaining notes are on the crystal's structure and ground state.", "In a crystal of molecules, the gap in r²SCAN+rVV10 was typically 35 to 45% narrower than by G₀W₀ in our tests."], "values": {"mean_charges_e": {"C": 0.32, "H": 0.31, "O": -0.69}, "charges_of_unlike_sites_e": {"C1": 0.0, "C2": 0.95, "C3": 0.01, "H1": 0.64, "H2": 0.64, "H3": 0.06, "H4": 0.06, "H5": 0.65, "H6": 0.05, "H7": 0.06, "O1": -1.25, "O2": -0.66, "O3": -0.65, "O4": -0.6, "O5": -0.58}, "mean_basin_volumes_Å3": {"C": 7.0, "H": 4.1, "O": 13.8}}, "structure": {"cell": {"a": 7.261, "b": 9.096, "c": 13.699, "beta": 92.72}, "sites": [["C", "8f", 0.057, 0.042, 0.401], ["C", "8f", 0.1437, 0.0137, 0.0777], ["C", "8f", 0.1838, 0.0455, 0.9715], ["H", "8f", 0.0279, 0.4967, 0.8321], ["H", "8f", 0.0669, 0.2643, 0.6692], ["H", "8f", 0.0814, 0.0114, 0.3257], ["H", "8f", 0.083, 0.1595, 0.4099], ["H", "8f", 0.1111, 0.3101, 0.2578], ["H", "8f", 0.1645, 0.1634, 0.9601], ["H", "8f", 0.1723, 0.4804, 0.04], ["O", "4e", 0, 0.3705, 0.25], ["O", "8f", 0.0607, 0.4075, 0.8717], ["O", "8f", 0.1543, 0.1839, 0.6872], ["O", "8f", 0.1995, 0.1341, 0.5904], ["O", "8f", 0.244, 0.106, 0.1453]], "relaxed_in": "r²SCAN+rVV10", "starting_structure": "a measured one from the Crystallography Open Database"}, "ground_state": {"method": "r²SCAN+rVV10", "program": "our DFT code", "energy_above_hull_meV_per_atom": 511, "magnetic_order": "none"}, "notes_on_the_results": {"notes": ["The remaining notes are on the crystal's structure and ground state.", "Its volume ends 5% smaller than in the measured structure from which it began. The calculation leaves out thermal and zero-point expansion."]}, "run_times": {"this_property": ["Our DFT code, r²SCAN+rVV10 single point with Bader charges (58 atoms, 100 k-points): 16 s on 16 vCPUs (AMD EPYC)."]}}